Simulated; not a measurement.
{"material": "amorphous SiO₂/largely crystalline HfO₂ with an oxide layer of 75% Be and 25% Y", "family": "dipole layers between amorphous silica and largely crystalline hafnia", "design": {"dopant": "Be", "codopant": "Y", "share": 25}, "added_cations_1e14_per_cm2": {"Be": 5.44, "Y": 1.81}, "method": "Learned potentials made this structure. NEP89 quenched the two films, and PET-MAD relaxed them, and then, with every mass set to 25 u, melted the middle of the stack at 5000 K, held it at 3200 K for 4.5 ps, cooled it to 1400 K in 9 ps and then to 100 K, and relaxed it. r²SCAN at 500 eV (PAW, Γ point, dipole correction) then relaxed it for up to 12 steps, towards 0.12 eV/Å. Atoms tagged 0 stayed where the potentials put them, and those tagged 2 moved as one body. The undoped stacks' and crystalline oxides' values were calculated beforehand in the DFT code, with the same PAW files. A threshold shift is the vacuum step of a blank, which is the same stack with a layer of HfO₂, less this stack's.", "check_against_measurements": "This method missed its check: for six elements, differences between mean shifts were 0.32 V off, where 0.25 was allowed and predicting no change gives 0.44. That supports a large change's direction, and not its size. The other quantities are unchecked. No measured shift was compared for Be. Measured with Y alone, in other stacks: −0.14 V for 0.1 nm of its oxide, and −0.22 V for 0.7 nm (Zheng et al., IEEE Transactions on Electron Devices, 2022).", "limits": "There is no silicon channel, gate metal or fixed charge, and the layer was put at the interface by hand. The potentials have no explicit long-range electrostatics. PET-MAD's energies favour large dipoles more than r²SCAN's do, so it probably exaggerates differences between layers. The slab's free faces can set its gap. The melt's height is fixed by an assumed volume for each oxide, which the added thickness mostly repeats.", "note": "This is one small glass. Its step scatters from glass to glass by 0.6 to 1.2 V, depending on the layer, so only the mean of many is a prediction. A state's shares are as the DFT code divides it among the atoms, and another division would give other shares.", "zero_of_the_shifts": "The blank only adds HfO₂ to HfO₂, which should shift nothing, yet its vacuum step lies 0.26 ± 0.05 V from that of the stack with no layer, for an unknown cause. So the zero of these shifts is unsure by about that much, and those from the blank were mostly more negative than the measured ones. This layer's mean shift is negative from the blank and positive from the stack with no layer, so the calculation doesn't show which way it moves a threshold.", "threshold_shift_of_all_cells_V": {"mean": -0.084, "standard_error": 0.073, "cells": 128, "mean_from_the_stack_with_no_layer": 0.18}, "r2SCAN": {"vacuum_step_hafnia_less_silica_eV": -0.645, "slab_gap_eV": 4.216, "highest_filled_state_shares": {"Si": 0.0, "O": 0.96, "Hf": 0.04, "Be": 0.0, "Y": 0.0}, "lowest_empty_state_shares": {"Si": 0.01, "O": 0.41, "Hf": 0.57, "Be": 0.01, "Y": 0.01}, "threshold_shift_V": -0.603, "largest_force_left_eV_per_angstrom": 0.076, "dopants": {"Be": {"effective_coordination_number": 3.18, "oxygen_bond_angstrom": 1.572, "share_of_its_oxygens_on_Si": 0.6, "share_of_its_oxygens_on_Hf": 0.47}, "Y": {"effective_coordination_number": 5.14, "oxygen_bond_angstrom": 2.259, "share_of_its_oxygens_on_Si": 0.58, "share_of_its_oxygens_on_Hf": 0.58}}, "Si_O_Si_bridges": 42, "oxygens_on_one_Si": 12, "O_O_bonds": 0}, "structure_from_the_learned_potentials": {"cell_angstrom": [10.5, 10.5, 28.0], "elements": "Si O O O O O O Si O Si O O Si O Si Si O O O O O O O Si O Si Si Si O Si O O Si O Si O O O Si Si O O O O O O Si Si O O O O O O Si Si O O O O O Si Si O O O O Si O Si O Si Hf O O Hf O O Hf Hf Hf O O Hf O O Hf O O O O O O Hf Hf O O Hf O O O O O O O O Hf O O Hf O O Hf Hf O O Hf O O O O O O Hf O Hf O O O Hf O O O Hf Hf Hf Hf O O O O O Hf Hf Be O O Be O Y Be O O O O O Be O Be Be Y", "tags": "11101010101011101001100101010110001111101001011000011100110100110100000121111222111222112121221211121112111222122122121122212111121221212121222211111111111111111", "positions_angstrom": [[8.929, 3.988, 11.448], [1.508, 10.104, 11.67], [0.401, 5.358, 13.976], [4.388, 4.452, 6.115], [2.545, 7.814, 11.597], [7.135, 4.186, 6.048], [2.573, 5.262, 10.82], [8.097, 5.47, 6.424], [9.143, 2.388, 11.559], [2.338, 1.19, 5.86], [6.0, 1.164, 9.854], [5.652, 2.505, 7.493], [5.949, 7.526, 9.636], [6.837, 8.807, 10.141], [0.904, 3.81, 13.881], [0.326, 8.301, 8.485], [8.694, 10.45, 10.763], [5.387, 7.601, 8.093], [7.51, 8.94, 7.026], [7.647, 0.823, 13.181], [3.799, 8.373, 14.658], [2.685, 3.723, 7.828], [7.8, 0.941, 7.617], [1.414, 4.096, 10.953], [9.202, 10.196, 5.471], [8.812, 0.919, 12.026], [0.176, 9.542, 5.802], [3.467, 6.513, 11.398], [9.549, 5.746, 5.723], [4.443, 0.937, 10.401], [10.216, 2.765, 13.932], [5.148, 8.707, 5.831], [6.307, 1.23, 8.264], [0.181, 9.492, 7.417], [2.415, 9.156, 10.702], [7.121, 6.446, 9.93], [9.462, 8.303, 9.371], [4.656, 6.982, 10.43], [7.369, 5.094, 9.134], [5.132, 10.328, 6.088], [8.042, 3.325, 15.39], [1.743, 5.409, 5.888], [5.978, 4.854, 8.329], [10.386, 4.65, 11.062], [0.517, 6.892, 7.695], [3.531, 1.762, 9.366], [4.703, 7.13, 14.142], [0.481, 6.482, 6.121], [0.49, 7.967, 5.335], [2.345, 2.781, 5.402], [3.814, 0.568, 5.542], [3.831, 9.89, 10.384], [1.623, 8.709, 9.372], [1.772, 3.488, 12.461], [2.765, 4.144, 6.257], [6.256, 7.944, 6.762], [7.861, 4.03, 10.225], [4.136, 6.262, 12.87], [8.501, 5.274, 7.999], [4.325, 1.544, 11.857], [6.557, 0.323, 5.425], [7.849, 10.387, 6.356], [1.012, 10.035, 13.206], [8.884, 8.104, 11.904], [1.267, 0.123, 5.23], [1.338, 2.938, 9.8], [5.297, 0.058, 7.713], [2.272, 2.344, 8.573], [1.971, 1.234, 7.443], [5.749, 4.013, 6.939], [7.004, 6.656, 6.144], [8.452, 8.834, 10.54], [9.97, 2.067, 22.335], [4.742, 0.735, 14.761], [4.733, 3.354, 18.377], [1.2, 5.492, 18.585], [8.349, 2.114, 18.059], [3.573, 3.816, 22.761], [2.13, 7.314, 21.24], [4.721, 5.564, 22.327], [3.376, 7.184, 16.69], [7.107, 9.184, 17.05], [8.808, 6.546, 14.747], [9.969, 5.566, 22.343], [5.97, 5.565, 20.742], [6.012, 0.314, 22.709], [8.662, 3.902, 17.381], [2.078, 3.749, 19.034], [8.821, 7.317, 22.77], [1.821, 7.362, 19.073], [8.824, 0.323, 22.769], [2.107, 0.243, 19.107], [8.822, 3.815, 22.765], [4.719, 9.062, 22.333], [0.92, 9.177, 18.494], [0.72, 9.06, 20.758], [4.051, 6.132, 18.144], [0.227, 7.384, 15.659], [8.541, 8.986, 14.374], [0.764, 3.818, 22.708], [6.592, 7.308, 19.028], [4.574, 6.1, 15.415], [9.866, 5.195, 18.214], [3.248, 9.063, 20.945], [10.058, 7.982, 17.283], [4.263, 8.97, 17.222], [3.341, 10.209, 15.751], [8.5, 2.068, 20.946], [0.764, 0.316, 22.708], [7.386, 7.316, 21.236], [7.001, 5.178, 16.929], [3.572, 7.314, 22.76], [9.971, 9.066, 22.345], [5.865, 5.467, 18.602], [8.499, 9.068, 20.958], [3.244, 5.565, 20.944], [8.361, 0.199, 17.338], [0.727, 2.065, 20.752], [1.585, 6.149, 16.562], [6.408, 1.373, 16.725], [0.718, 5.569, 20.756], [3.251, 2.063, 20.951], [6.013, 3.821, 22.708], [6.282, 2.079, 18.634], [3.573, 0.312, 22.764], [5.856, 9.184, 18.542], [2.055, 3.381, 14.958], [4.706, 0.69, 18.687], [1.814, 8.821, 16.454], [7.387, 0.318, 21.241], [9.983, 10.407, 18.308], [8.498, 5.568, 20.955], [6.012, 7.311, 22.704], [6.631, 1.716, 14.843], [7.384, 3.818, 21.236], [3.163, 1.957, 18.575], [4.719, 2.065, 22.34], [0.509, 8.566, 13.788], [5.973, 2.071, 20.757], [7.224, 3.952, 19.135], [0.763, 7.317, 22.717], [5.973, 9.061, 20.751], [2.135, 3.814, 21.235], [2.136, 0.314, 21.237], [7.732, 7.725, 14.486], [5.556, 3.268, 14.223], [6.324, 7.269, 14.023], [1.387, 2.58, 16.148], [10.416, 2.938, 16.499], [6.737, 5.031, 14.783], [9.398, 5.557, 13.68], [2.52, 1.504, 16.682], [2.055, 0.287, 14.176], [7.177, 0.184, 19.142], [8.78, 0.921, 15.442], [9.974, 0.207, 13.061], [8.72, 10.498, 14.218], [8.413, 4.779, 12.777], [9.475, 8.545, 13.194], [9.478, 2.459, 15.25], [3.618, 2.312, 13.631]]}, "structure_after_r2SCAN": {"cell_angstrom": [10.5, 10.5, 28.0], "elements": "Si O O O O O O Si O Si O O Si O Si Si O O O O O O O Si O Si Si Si O Si O O Si O Si O O O Si Si O O O O O O Si Si O O O O O O Si Si O O O O O Si Si O O O O Si O Si O Si Hf O O Hf O O Hf Hf Hf O O Hf O O Hf O O O O O O Hf Hf O O Hf O O O O O O O O Hf O O Hf O O Hf Hf O O Hf O O O O O O Hf O Hf O O O Hf O O O Hf Hf Hf Hf O O O O O Hf Hf Be O O Be O Y Be O O O O O Be O Be Be Y", "tags": "11101010101011101001100101010110001111101001011000011100110100110100000121111222111222112121221211121112111222122122121122212111121221212121222211111111111111111", "positions_angstrom": [[8.858, 3.813, 11.44], [1.469, 9.949, 11.696], [0.281, 5.076, 14.018], [4.388, 4.452, 6.115], [2.578, 7.714, 11.561], [7.135, 4.186, 6.048], [2.475, 5.15, 10.815], [8.097, 5.47, 6.424], [9.069, 2.214, 11.515], [2.338, 1.19, 5.86], [5.986, 1.146, 9.852], [5.652, 2.505, 7.493], [5.915, 7.444, 9.634], [6.783, 8.733, 10.138], [0.802, 3.53, 13.895], [0.326, 8.301, 8.485], [8.678, 10.306, 10.74], [5.387, 7.601, 8.093], [7.51, 8.94, 7.026], [7.587, 0.606, 13.14], [3.663, 8.032, 14.62], [2.685, 3.723, 7.828], [7.8, 0.941, 7.617], [1.344, 3.968, 10.987], [9.202, 10.196, 5.471], [8.775, 0.745, 12.021], [0.176, 9.542, 5.802], [3.431, 6.369, 11.348], [9.549, 5.746, 5.723], [4.427, 0.904, 10.397], [10.107, 2.492, 13.914], [5.148, 8.707, 5.831], [6.307, 1.23, 8.264], [0.181, 9.492, 7.417], [2.421, 9.078, 10.704], [7.114, 6.388, 9.947], [9.43, 8.249, 9.306], [4.617, 6.825, 10.364], [7.376, 5.05, 9.134], [5.132, 10.328, 6.088], [7.925, 2.94, 15.366], [1.743, 5.409, 5.888], [5.978, 4.854, 8.329], [10.311, 4.504, 11.106], [0.517, 6.892, 7.695], [3.53, 1.761, 9.371], [4.603, 6.821, 14.127], [0.481, 6.482, 6.121], [0.49, 7.967, 5.335], [2.345, 2.781, 5.402], [3.814, 0.568, 5.542], [3.807, 9.855, 10.371], [1.624, 8.67, 9.366], [1.691, 3.305, 12.47], [2.765, 4.144, 6.257], [6.256, 7.944, 6.762], [7.836, 3.934, 10.184], [4.099, 6.029, 12.789], [8.501, 5.274, 7.999], [4.301, 1.459, 11.871], [6.557, 0.323, 5.425], [7.849, 10.387, 6.356], [0.906, 9.751, 13.202], [8.845, 7.89, 11.8], [1.267, 0.123, 5.23], [1.291, 2.868, 9.78], [5.297, 0.058, 7.713], [2.272, 2.344, 8.573], [1.971, 1.234, 7.443], [5.749, 4.013, 6.939], [7.004, 6.656, 6.144], [8.412, 8.705, 10.496], [9.777, 1.527, 22.283], [4.623, 0.338, 14.746], [4.582, 2.855, 18.362], [1.043, 4.984, 18.531], [8.212, 1.626, 18.023], [3.379, 3.276, 22.71], [1.936, 6.774, 21.188], [4.527, 5.024, 22.276], [3.215, 6.708, 16.658], [7.013, 8.682, 16.968], [8.701, 6.282, 14.75], [9.775, 5.026, 22.292], [5.777, 5.025, 20.691], [5.819, -0.226, 22.657], [8.494, 3.44, 17.379], [1.901, 3.232, 18.985], [8.627, 6.777, 22.718], [1.636, 6.854, 19.024], [8.63, -0.217, 22.718], [1.959, -0.281, 19.045], [8.628, 3.275, 22.713], [4.526, 8.522, 22.282], [0.733, 8.688, 18.481], [0.526, 8.52, 20.706], [3.848, 5.584, 18.064], [0.138, 7.011, 15.607], [8.378, 8.718, 14.27], [0.57, 3.278, 22.656], [6.404, 6.771, 18.971], [4.414, 5.714, 15.328], [9.697, 4.758, 18.17], [3.054, 8.523, 20.894], [9.878, 7.607, 17.191], [4.152, 8.451, 17.185], [3.247, 9.796, 15.782], [8.306, 1.527, 20.894], [0.57, -0.224, 22.656], [7.192, 6.776, 21.184], [6.82, 4.718, 16.911], [3.378, 6.774, 22.709], [9.778, 8.526, 22.293], [5.655, 4.922, 18.565], [8.305, 8.528, 20.907], [3.051, 5.025, 20.893], [8.268, -0.282, 17.292], [0.533, 1.525, 20.701], [1.41, 5.716, 16.527], [6.32, 0.871, 16.674], [0.525, 5.029, 20.704], [3.057, 1.523, 20.9], [5.82, 3.281, 22.656], [6.138, 1.555, 18.58], [3.379, -0.228, 22.712], [5.752, 8.644, 18.46], [1.926, 3.051, 14.977], [4.543, 0.184, 18.541], [1.694, 8.385, 16.424], [7.193, -0.223, 21.19], [9.799, 9.937, 18.409], [8.304, 5.028, 20.903], [5.818, 6.771, 22.652], [6.511, 1.339, 14.824], [7.19, 3.278, 21.184], [3.002, 1.463, 18.556], [4.526, 1.524, 22.289], [0.371, 8.275, 13.724], [5.78, 1.531, 20.706], [7.059, 3.44, 19.084], [0.569, 6.777, 22.666], [5.78, 8.52, 20.699], [1.941, 3.274, 21.184], [1.942, -0.227, 21.185], [7.607, 7.459, 14.581], [5.413, 2.903, 14.306], [6.221, 6.957, 14.1], [1.262, 2.19, 16.14], [10.295, 2.542, 16.489], [6.604, 4.675, 14.774], [9.274, 5.275, 13.717], [2.369, 1.101, 16.647], [1.944, -0.068, 14.224], [7.018, -0.334, 19.075], [8.722, 0.548, 15.435], [9.906, -0.012, 13.05], [8.64, 10.214, 14.16], [8.294, 4.527, 12.789], [9.338, 8.221, 13.151], [9.372, 2.103, 15.232], [3.491, 1.95, 13.708]]}, "run_times": ["melt and quench of 2 cells with the learned potential PET-MAD, 64 runs (161 atoms): 2,073 to 7,025 s each on 4 vCPUs (AMD EPYC, Intel Xeon).", "r²SCAN relaxation, 128 runs (161 atoms): 112 to 794 s each on 16 vCPUs (AMD EPYC, Intel Xeon).", "HSE06 single point, 4 runs (161 atoms): 350 to 705 s each on 16 vCPUs (AMD EPYC, Intel Xeon)."]}